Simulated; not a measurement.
{"property": "core-level binding energies and their shifts (XPS)", "surface": "bare monoclinic HfO₂(001)", "species": "WF6 (tungsten hexafluoride), adsorbed whole. Its W is bonded to 1 O of the surface; 2 of its F are each bonded to 1 Hf of the surface; 2 of its F are each bonded to 2 Hf of the surface. Within the slab 1 Hf–O bond opened.", "structure_from": "r²SCAN+rVV10 in our DFT code relaxed it, after a search with a learned potential. It's the lowest structure found in which the adsorbate stays whole, but the search also met a lower product of a reaction. In that functional it lies at -3.71 eV from the clean slab and the free adsorbate.", "series": ["Core levels after adsorption of compounds of W on bare monoclinic HfO₂(001), changing the ligands", "Core levels after adsorption of the compounds MF6 on bare monoclinic HfO₂(001), changing the central atom M", "Core levels after adsorption of WF6 on bare HfO₂, changing its form and face", "Core levels after adsorption of WF6 on monoclinic HfO₂(001), changing how the surface is ended"], "slab": "The slab was cut from the bulk crystal, with 4 trilayers, of which the lowest is held. Its back is bare and relaxed. Here its cell has 64 O, 32 Hf, W and 6 F in all, on 1.06 nm², which makes 0.95 of the added species per nm². The clean face is metastable, as a rearranged form of a slab of 96 atoms lies about 0.4 eV lower in r²SCAN+rVV10.", "definition": "A binding energy is the energy that takes one electron out of that atom's core shell, with the other electrons relaxed and the nuclei held, as in the main line of an X-ray photoelectron spectrum (XPS). It counts from the clean face's vacuum level, with the substrate's own lines held where they are on the clean face, as spectra are aligned in practice. A measured spectrum counts from the sample's Fermi level, and so lies several eV lower, so it's the distances between the lines here, the substrate's included, that compare with one. A shift is this line less the other, so that a positive one is a higher binding energy. Its initial-state part is the change in the depth of the shell's Kohn–Sham level without a hole, and its final-state part is the rest, which is negative where the hole is better screened. Satellites, multiplets and vibrations are left out.", "method": "Plane-wave PAW DFT in VASP 6.6.1, in r²SCAN, HSE06 and PBEsol, all on that one structure, with a cutoff of 450 eV, real-space projectors, Gaussian smearing of 0.05 eV, the Γ point, and the Coulomb kernel cut off across the vacuum. The PAW files are O, Hf_sv_GW, W_sv_GW and F. Each energy is the difference of two self-consistent total energies, with and without the hole (ΔSCF). The hole is spherical and has no spin, and the rest of the core is frozen. The runs have no spin. The electron leaves the slab. Our own classical correction turns the thin slab, with a hole in every cell, into a thick solid with one hole. It treats the hole as a charge in a layered dielectric (after Komsa and Pasquarello, Phys. Rev. Lett. 110, 095505, 2013), whose permittivity is the slab's own answer to a field in r²SCAN. With a hole the bands' fillings are held, with few or no empty bands, so VASP's warnings of too few bands and of their order are expected. The energy is minimised until a step gains under 3 meV, or for at most 16 steps (twice, if those still gain over 30), in PBEsol from the ground state's orbitals, and then in each other functional from the last one's. That aims at the state which grows out of the ground state, though where the hole pulls an empty level down, electrons can drift into it. Charges are Bader's, from critic2, and count the hole's own. They're only a rough guide to a shift, since a hole makes its atom's basin swell, and the border between two atoms of one element moves easily. So a species' gain of Bader electrons overstates what the hole draws from the slab, most of all where its atom is bonded to the surface. A bond here is a distance within about 0.4 Å of the sum of two covalent radii.", "scale": "The calculation gives only differences, so each functional is made to match one measured line of each element, which no shift depends on: W 4f7/2 at 31.4 eV from the Fermi level in tungsten (as given by the X-Ray Data Booklet), with HSE06 made to match r²SCAN on a smaller cell of it; F 1s at 694.31 eV in HF gas (as given by Beach, 1985); Hf 4f7/2 at 14.2 eV from the Fermi level in hafnium (as given by the X-Ray Data Booklet), with HSE06 made to match r²SCAN on HfCl4 gas instead; O 1s at 539.9 eV in H2O gas (as given by Ozaki et al., 2016). ", "known_errors": "Our lab check was on OH, water and small molecules on oxides, half of them on TiO₂. r²SCAN missed 14 measured shifts between two lines of one element in one sample by 0.30 eV on average, or 11% of their mean size (HSE06 by 0.31 eV and PBEsol by 0.29 eV), and by 1.1 at most, and had the right sign in 14 of the 14 of 0.2 eV or more. It missed 4 distances between lines of unlike elements by 0.34 eV on average, or 0.16% (HSE06 by 0.26 eV and PBEsol by 0.53 eV), and by 0.5 at most. That met our own marks. It had no case like this one, with such a species on this sort of substrate, so these values' errors may be larger. A transition metal's own line in a compound is less sure: r²SCAN missed 6 measured shifts of Ti, Cr, Fe and Co between gases by 0.45 eV on average, or 18% (HSE06 by 0.30 eV). The scale of W and Hf is set in a metallic crystal, and carries over to other materials less well. On such scales r²SCAN's binding energies of gases were off from measurements by -0.1 to +0.1 eV for Sn, -1.2 to -0.3 eV for Ti, -1.1 to -0.3 eV for Cr, +0.3 to +0.4 eV for Fe and +0.2 to +0.9 eV for Co (at most 0.3%), and no other element was tested. A distance between such a line and another element's has that error too, and shifts between like compounds should be surer. On the molecules by which we chose the PAW files, r²SCAN's shifts differed on average from those of all-electron PySCF, whose whole core relaxes, by 0.07 eV for W (1%; 4 molecules; 0.03 eV in the final-state part alone), 0.03 eV for F (3%; 8 molecules; 0.01 eV in the final-state part alone), 0.04 eV for Hf (2%; 3 molecules; 0.25 eV in the final-state part alone) and 0.03 eV for O (2%; 8 molecules; 0.05 eV in the final-state part alone). In tests on a few insulators and semiconductors, a line moved by 0.03 eV on average and 0.16 at most with the holes twice as far apart, at the same coverage (21 holes, in PBEsol); by 0.03 eV on average and 0.10 at most with a thicker slab (9 holes, in PBEsol); by 0.01 eV on average and 0.08 at most with a finer k-mesh (15 holes, in PBEsol); by 0.03 eV on average and 0.13 at most with a cutoff of 600 eV and exact projectors (9 holes, in r²SCAN). Between our thin slabs of one compound, the distance of the substrate's own lines from each other varies by up to about 0.4 eV (0.7 in SrTiO₃). No shift of a surface species from a free molecule was checked against measurements, and such a one also has the error of the face's vacuum level. The lines are for this coverage, and include the field of the species in the other cells. In three PBEsol tests outside metals, a quarter of the coverage moved a line by 0.14 to 0.37 eV, or 14 to 27% of the species' change to the vacuum level. A line also depends on its structure: bonds 0.02 Å shorter moved one molecule's Hf 4f by 0.22 eV.", "substrate": {"about": "Its own lines are of a hole on one atom near the clean slab's middle, which is only 5 Å under its outermost atoms, moved by their initial-state shifts to the mean of that element's atoms there.", "binding_energy_eV": {"Hf 4f7/2": {"r²SCAN": 22.11, "HSE06": 22.1, "PBEsol": 21.76}, "O 1s": {"r²SCAN": 536.05, "HSE06": 536.04, "PBEsol": 536.18}}, "standard_deviation_of_those_atoms'_levels_in_r²SCAN_eV": {"Hf": 0.02, "O": 0.19}, "electronic_permittivity_in_the_slab's_middle_in_r²SCAN": 4.2, "change_of_the_vacuum_level_from_the_clean_face's_in_r²SCAN_eV": 0.24}, "lines": [{"line": "W 4f7/2", "atom": "W1", "which_is": "W in WF6, bonded to 6 F, and to O of the surface", "atoms_like_it_with_itself": 1, "bond_lengths_ang": {"F": [1.82, 1.82, 1.96, 2.08, 2.12, 2.15], "surface O": [1.72]}, "height_over_the_clean_face's_outermost_heavy_atom_ang": 1.4, "doubt": "Its energy was slow to settle, probably as electrons drifted into a level that the hole pulls down. So every functional's value may include some or all of that transfer, and a measured line may be split, or lie higher. The functionals differ by over 1 eV, which is far more than usual.", "binding_energy_eV": {"r²SCAN": 43.26, "HSE06": 43.85, "PBEsol": 42.71}, "shifts": [{"from": "free WF6's W bonded to 6 F", "eV": {"r²SCAN": -2.61, "HSE06": -2.59, "PBEsol": -2.47}, "initial-state_part_in_r²SCAN_eV": -0.54, "final-state_part_in_r²SCAN_eV": -2.07}], "in_r²SCAN": {"bader_charge_without_and_with_the_hole_e": [3.22, 3.05], "species'_gain_of_bader_electrons_with_the_hole": 0.64, "correction_for_the_hole's_images_already_included_eV": 3.12}}, {"line": "F 1s", "atom": "F2", "which_is": "F in WF6, bonded to W, and to 2 Hf of the surface", "atoms_like_it_with_itself": 2, "bond_lengths_ang": {"W": [2.12], "surface Hf": [2.36, 2.37]}, "height_over_the_clean_face's_outermost_heavy_atom_ang": 0.5, "binding_energy_eV": {"r²SCAN": 691.98, "HSE06": 691.97, "PBEsol": 691.88}, "shifts": [{"from": "free WF6's F bonded to W", "eV": {"r²SCAN": -1.42, "HSE06": -1.48, "PBEsol": -1.46}, "initial-state_part_in_r²SCAN_eV": -0.09, "final-state_part_in_r²SCAN_eV": -1.33}], "in_r²SCAN": {"bader_charge_without_and_with_the_hole_e": [-0.74, -0.04], "species'_gain_of_bader_electrons_with_the_hole": 0.24, "range_of_the_like_atoms'_initial-state_shifts_from_this_one_eV": [0.0, 0.06], "correction_for_the_hole's_images_already_included_eV": 3.1}}, {"line": "F 1s", "atom": "F3", "which_is": "F in WF6, bonded to W, and to Hf of the surface", "atoms_like_it_with_itself": 1, "bond_lengths_ang": {"W": [2.15], "surface Hf": [2.13]}, "height_over_the_clean_face's_outermost_heavy_atom_ang": 0.7, "binding_energy_eV": {"r²SCAN": 691.23, "HSE06": 691.21, "PBEsol": 691.17}, "shifts": [{"from": "free WF6's F bonded to W", "eV": {"r²SCAN": -2.17, "HSE06": -2.24, "PBEsol": -2.17}, "initial-state_part_in_r²SCAN_eV": -0.93, "final-state_part_in_r²SCAN_eV": -1.24}], "in_r²SCAN": {"bader_charge_without_and_with_the_hole_e": [-0.72, -0.01], "species'_gain_of_bader_electrons_with_the_hole": 0.19, "correction_for_the_hole's_images_already_included_eV": 3.13}}, {"line": "F 1s", "atom": "F4", "which_is": "F in WF6, bonded to W, and to Hf of the surface", "atoms_like_it_with_itself": 1, "bond_lengths_ang": {"W": [1.96], "surface Hf": [2.36]}, "height_over_the_clean_face's_outermost_heavy_atom_ang": 0.9, "binding_energy_eV": {"r²SCAN": 691.72, "HSE06": 691.73, "PBEsol": 691.64}, "shifts": [{"from": "free WF6's F bonded to W", "eV": {"r²SCAN": -1.67, "HSE06": -1.72, "PBEsol": -1.7}, "initial-state_part_in_r²SCAN_eV": -0.37, "final-state_part_in_r²SCAN_eV": -1.3}], "in_r²SCAN": {"bader_charge_without_and_with_the_hole_e": [-0.68, 0.01], "species'_gain_of_bader_electrons_with_the_hole": 0.28, "correction_for_the_hole's_images_already_included_eV": 3.17}}, {"line": "F 1s", "atom": "F5", "which_is": "F in WF6, bonded to W", "atoms_like_it_with_itself": 2, "bond_lengths_ang": {"W": [1.82]}, "height_over_the_clean_face's_outermost_heavy_atom_ang": 2.9, "doubt": "Its energy was slow to settle, probably as electrons drifted into a level that the hole pulls down. So every functional's value may include some or all of that transfer, and a measured line may be split, or lie higher. ", "binding_energy_eV": {"r²SCAN": 691.99, "HSE06": 692.05, "PBEsol": 691.94}, "shifts": [{"from": "free WF6's F bonded to W", "eV": {"r²SCAN": -1.41, "HSE06": -1.4, "PBEsol": -1.4}, "initial-state_part_in_r²SCAN_eV": -0.05, "final-state_part_in_r²SCAN_eV": -1.36}], "in_r²SCAN": {"bader_charge_without_and_with_the_hole_e": [-0.54, 0.08], "species'_gain_of_bader_electrons_with_the_hole": 0.32, "range_of_the_like_atoms'_initial-state_shifts_from_this_one_eV": [0.0, 0.05], "correction_for_the_hole's_images_already_included_eV": 3.43}}, {"line": "Hf 4f7/2", "atom": "Hf6", "which_is": "surface Hf bonded to 5 O, and to 3 F of the species", "atoms_like_it_with_itself": 1, "bond_lengths_ang": {"O": [1.98, 2.01, 2.11, 2.14, 2.33], "species F": [2.3, 2.36, 2.37]}, "height_over_the_clean_face's_outermost_heavy_atom_ang": -1.1, "binding_energy_eV": {"r²SCAN": 22.71, "HSE06": 22.73, "PBEsol": 22.32}, "shifts": [{"from": "the substrate's own line", "eV": {"r²SCAN": 0.6, "HSE06": 0.62, "PBEsol": 0.57}, "initial-state_part_in_r²SCAN_eV": 0.41, "final-state_part_in_r²SCAN_eV": 0.19}], "in_r²SCAN": {"bader_charge_without_and_with_the_hole_e": [2.67, 2.83], "correction_for_the_hole's_images_already_included_eV": 2.89}}, {"line": "O 1s", "atom": "O7", "which_is": "surface O bonded to Hf, and to W of the species", "atoms_like_it_with_itself": 1, "bond_lengths_ang": {"Hf": [2.44], "species W": [1.72]}, "height_over_the_clean_face's_outermost_heavy_atom_ang": 1.1, "doubt": "Its energy was slow to settle, probably as electrons drifted into a level that the hole pulls down. So every functional's value may include some or all of that transfer, and a measured line may be split, or lie higher. ", "binding_energy_eV": {"r²SCAN": 537.98, "HSE06": 538.12, "PBEsol": 537.97}, "shifts": [{"from": "the substrate's own line", "eV": {"r²SCAN": 1.93, "HSE06": 2.08, "PBEsol": 1.79}, "initial-state_part_in_r²SCAN_eV": 1.83, "final-state_part_in_r²SCAN_eV": 0.1}], "in_r²SCAN": {"bader_charge_without_and_with_the_hole_e": [-0.87, -0.56], "correction_for_the_hole's_images_already_included_eV": 3.21}}, {"line": "Hf 4f7/2", "atom": "Hf8", "which_is": "surface Hf bonded to 5 O, and to 2 F of the species", "atoms_like_it_with_itself": 1, "bond_lengths_ang": {"O": [1.92, 1.97, 2.1, 2.18, 2.44], "species F": [2.13, 2.36]}, "height_over_the_clean_face's_outermost_heavy_atom_ang": -0.8, "binding_energy_eV": {"r²SCAN": 22.39, "HSE06": 22.4, "PBEsol": 22.02}, "shifts": [{"from": "the substrate's own line", "eV": {"r²SCAN": 0.27, "HSE06": 0.3, "PBEsol": 0.26}, "initial-state_part_in_r²SCAN_eV": 0.02, "final-state_part_in_r²SCAN_eV": 0.25}], "in_r²SCAN": {"bader_charge_without_and_with_the_hole_e": [2.61, 2.78], "correction_for_the_hole's_images_already_included_eV": 2.93}}, {"line": "Hf 4f7/2", "atom": "Hf9", "which_is": "surface Hf bonded to 5 O, and to F of the species", "atoms_like_it_with_itself": 1, "bond_lengths_ang": {"O": [1.99, 2.01, 2.08, 2.09, 2.26], "species F": [2.36]}, "height_over_the_clean_face's_outermost_heavy_atom_ang": -0.9, "binding_energy_eV": {"r²SCAN": 22.24, "HSE06": 22.25, "PBEsol": 21.9}, "shifts": [{"from": "the substrate's own line", "eV": {"r²SCAN": 0.12, "HSE06": 0.15, "PBEsol": 0.14}, "initial-state_part_in_r²SCAN_eV": -0.05, "final-state_part_in_r²SCAN_eV": 0.17}], "in_r²SCAN": {"bader_charge_without_and_with_the_hole_e": [2.63, 2.77], "correction_for_the_hole's_images_already_included_eV": 2.89}}], "agreement_of_the_functionals": {"shifts_whose_sign_they_agree_on": 9, "shifts_whose_sign_they_disagree_on": 0, "their_mean_span": "0.08 eV, or 6% of the shifts' mean size"}, "clean_face's_top_atoms'_binding_energies_in_r²SCAN_eV": ["O bonded to 2 Hf, 0.3 Å deep: 535.15", "Hf bonded to 5 O, 0.9 Å deep: 22.14", "Hf bonded to 6 O, 1.1 Å deep: 21.97", "O bonded to 3 Hf, 1.7 Å deep: 536.33", "O bonded to 4 Hf, 2.0 Å deep: 536.36", "O bonded to 4 Hf, 2.6 Å deep: 536.13"], "structure": {"about": "In Å, with z along the outward normal. The atoms with lines are numbered, and the rest of the species and the slab's nearest atoms follow.", "cell_ang": [[10.179, 0.0, 0.0], [0.0, 10.368, 0.0], [0.0, 0.0, 23.0]], "atoms": ["W1 0.00 0.00 0.00", "F2 1.88 -0.35 -0.92", "F3 -2.01 -0.28 -0.72", "F4 0.04 -1.89 -0.53", "F5 -0.97 -0.50 1.46", "Hf6 1.23 -1.91 -2.57", "O7 -0.51 1.60 -0.36", "Hf8 -2.03 1.23 -2.23", "Hf9 3.26 0.99 -2.28", "F -0.07 -0.08 -2.07", "F 1.26 0.42 1.25", "O -3.20 2.48 -1.35", "O -0.64 2.36 -3.05", "O 2.25 -3.19 -1.44", "O 4.49 2.34 -3.07", "O -0.48 -2.85 -3.06", "O 2.07 2.37 -1.44", "O 4.89 -0.19 -1.74", "O 2.60 -0.59 -3.48", "O -2.58 -0.41 -3.43", "O 2.18 -3.15 -4.03", "O -3.00 2.09 -3.98", "O 2.16 1.95 -4.00", "O 0.26 -0.89 -4.42", "O -3.05 -2.95 -1.43", "Hf -4.11 -1.58 -2.53", "Hf 0.87 3.59 -2.50", "Hf -4.24 3.64 -2.57", "Hf 3.49 -4.31 -2.42", "Hf -1.45 3.16 -4.89", "Hf 3.61 3.14 -4.88", "Hf -1.78 -4.14 -2.32", "Hf 3.70 -1.99 -4.92", "Hf -1.37 -1.99 -4.88", "O 5.30 -0.82 -4.45"]}, "run_times": ["the ground state of a slab in VASP, in PBEsol and then r²SCAN and then HSE06, with its answer to a field (103 atoms): 1,474 s on 16 vCPUs (AMD EPYC).", "a core hole of a slab in VASP, in PBEsol and then r²SCAN and then HSE06, 9 runs (103 atoms): 1,050 to 4,007 s each on 16 vCPUs (AMD EPYC, Intel Xeon)."]}